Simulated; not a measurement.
{"formula": "Ba3BiO6", "space_group": "P2_1/c", "property": "electric field gradients and quadrupole couplings", "method": {"name": "r²SCAN", "program": "dft", "known_error": "In our tests on 74 crystals, none a known magnet or with a U, 83 quadrupole couplings lay typically 10% from the measured ones, but small ones can be far off, and in four salts with nearly degenerate d orbitals Fe's Mössbauer splittings were mostly 1.6 to 3 times too large."}, "notes": ["The gradients are for atoms at rest. Vzz is the tensor's principal value of largest size. A coupling is the size of eQVzz/h, for the isotope's tabulated quadrupole moment Q (Stone, IAEA, INDC(NDS)-0833, 2021, and for Bi arXiv:2503.19488). A site's number counts its element's sites in the structure's order. The gradients are calculated with harder PAW data than usual, which can change the gradients at elements other than Bi by about a tenth.", "Spin–orbit coupling is left out, which can move the gradients at and beside Bi. In our tests it moved some heavy elements' by next to nothing, and Bi's in Bi₂Se₃ by over half.", "The gradients are those of the magnetic state, whose order, uneven filling of the orbitals or slight distortion can give a site a gradient or an asymmetry that the structure's symmetry forbids. Where it makes a site's atoms differ, the largest is given. An NQR line leaves out the hyperfine field of that order, which would split it.", "The remaining notes are on the crystal's structure and ground state.", "Without a U, r²SCAN can turn an insulating oxide or halide with moments into a metal.", "r²SCAN can give a metal moments that are too large, or that the real one lacks, and can choose the wrong order."], "caution": "Some of these results are doubtful; see the notes after them.", "structure": {"cell": {"a": 6.299, "b": 6.513, "c": 10.95, "beta": 125.03}, "sites": [["Ba", "2a", 0, 0, 0], ["Ba", "4e", 0.2613, 0.044, 0.7459], ["Bi", "2d", 0.5, 0, 0.5], ["O", "4e", 0.1753, 0.053, 0.2792], ["O", "4e", 0.2745, 0.6803, 0.0434], ["O", "4e", 0.3908, 0.2374, 0.0664]], "relaxed_in": "r²SCAN", "starting_structure": "a calculated one from the Alexandria database"}, "values": {"sites": {"Ba1": {"Vzz_1e21_V_per_m2": -6.92, "asymmetry": 0.82, "isotope": "137Ba", "quadrupole_coupling_size_MHz": 39.5, "highest_NQR_line_MHz": 21.9}, "Ba2": {"Vzz_1e21_V_per_m2": -7.59, "asymmetry": 0.4, "isotope": "137Ba", "quadrupole_coupling_size_MHz": 43.3, "highest_NQR_line_MHz": 22.2}, "Bi": {"Vzz_1e21_V_per_m2": -9.84, "asymmetry": 0.53, "Vzz_axis": "towards a neighbouring O", "isotope": "209Bi", "quadrupole_coupling_size_MHz": 100, "highest_NQR_line_MHz": 16.3}, "O1": {"Vzz_1e21_V_per_m2": -6.82, "asymmetry": 0.73, "isotope": "17O", "quadrupole_coupling_size_MHz": 4.22, "highest_NQR_line_MHz": 1.17}, "O2": {"Vzz_1e21_V_per_m2": 8.65, "asymmetry": 0.11, "isotope": "17O", "quadrupole_coupling_size_MHz": 5.35, "highest_NQR_line_MHz": 1.6}, "O3": {"Vzz_1e21_V_per_m2": -6.17, "asymmetry": 0.66, "isotope": "17O", "quadrupole_coupling_size_MHz": 3.82, "highest_NQR_line_MHz": 1.07}}}, "ground_state": {"method": "r²SCAN", "program": "dft", "energy_above_hull_meV_per_atom": 70, "magnetic_order": "ferromagnetic", "kind_of_order_is_decided_in_this_method": false}, "notes_on_the_results": {"notes": ["By Löwdin's projections, Bi's p orbital along the axis of Vzz holds 0.57 electrons, and the two across it 0.57 each on average. These counts move charge from anions to cations, so they compare only between sites with like neighbours, and to about 0.03 electron. In our tests an imbalance of under 0.2 electron followed the gradient poorly.", "At Ba1, Ba2, O1, O2 and O3, a coarser mesh of k-points may change the gradient by up to a quarter, or by 0.04 × 10²¹ V/m² where it is small.", "Where the asymmetry is near 1, Vzz's sign and axis say little.", "The remaining notes are on the crystal's structure and ground state.", "The magnetic order is undecided, since the lowest states are too close to rank with confidence."]}, "run_times": {"this_property": ["r²SCAN single point with electric field gradients, 2 runs (20 atoms, spin-polarised, 800 eV cutoff): 2.4 min (240 k-points) and 3.8 min (490 k-points) on 16 vCPUs (AMD EPYC).", "r²SCAN single point (20 atoms, 240 k-points, spin-polarised): 76 s on 16 vCPUs (AMD EPYC).", "Together these used 2.0 vCPU-hours."]}}